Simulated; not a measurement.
{"formula": "Mg3Zr2Ti2", "space_group": "Cmmm", "property": "plasma frequency and Fermi velocity", "method": {"name": "r²SCAN", "program": "The DFT code and BoltzTraP2 26.3.1", "known_error": "In our tests on 28 metals, its plasma frequencies missed the measured ones by 13% in the median and were mostly too high, most of all in the magnets Fe and FeSn, at 1.7 and 2.6 times the measured."}, "notes": ["BoltzTraP2 interpolated the bands from 4422 irreducible k-points. The sums over the Fermi surface are at 300 K, without spin–orbit coupling. The plasma frequency is Drude's, unscreened. All electrons are taken to have one mean free path λ, which isn't calculated. Correlations that make electrons heavier are left out."], "structure": {"cell": {"a": 3.007, "b": 33.489, "c": 2.978}, "sites": [["Mg", "2a", 0, 0, 0], ["Mg", "4j", 0, 0.4277, 0.5], ["Zr", "4i", 0, 0.1487, 0], ["Ti", "4j", 0, 0.289, 0.5]], "relaxed_in": "r²SCAN", "starting_structure": "a calculated one from the Alexandria database"}, "values": {"plasma_frequency_eV": 3.15, "rms_fermi_velocity_1e5_m_per_s": 4.0, "resistivity_times_mean_free_path_1e-16_ohm_m2": 24.1, "lowest_plasma_frequency_eV": 2.14, "highest_plasma_frequency_eV": 3.62, "resistivity_times_mean_free_path_along_best_axis_1e-16_ohm_m2": 18.3, "resistivity_times_mean_free_path_along_worst_axis_1e-16_ohm_m2": 50.5}, "ground_state": {"method": "r²SCAN", "program": "dft", "energy_above_hull_meV_per_atom": 108, "magnetic_order": "none"}, "notes_on_the_results": {"notes": ["The plasma frequency is 3.62 eV along c, 3.48 along a and 2.14 along b, with a root mean square of 3.15. On their own k-mesh, these sums have 0.51 states per eV and atom at the Fermi level.", "The resistivity times λ is 18.3 × 10⁻¹⁶ Ω m² along c, 20.0 along a and 50.5 along b, with a harmonic mean of 24.1."]}, "run_times": {"this_property": ["r²SCAN single point with band energies (7 atoms, 308 k-points, bands at 107 k-points): 20 s on 4 vCPUs (Intel Xeon).", "r²SCAN single point with band energies, 9 runs (7 atoms, 308 k-points): from 9 s (bands at 320 k-points) to 54 s (bands at 2,211 k-points) on 16 vCPUs, summing to 3.9 min.", "BoltzTraP2, band interpolation and Boltzmann transport, 4 runs (7 atoms, 7 bands): from 4 s (107 irreducible k-points) to 23 s (1,705 irreducible k-points) on 4 vCPUs (AMD EPYC), summing to 39 s.", "BoltzTraP2, band interpolation and Boltzmann transport (7 atoms, 7 bands, 4,422 irreducible k-points): 64 s on 32 vCPUs (AMD EPYC).", "Together these used 1.7 vCPU-hours."]}}